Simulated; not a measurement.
{"formula": "Na3Th(PO4)(P2O7)", "space_group": "P-1", "property": "surface energy and band edges", "of": {"face": "(0 1 -1)", "termination": "O, with Th at 0.12 Å beneath it as cut"}, "method": {"name": "r²SCAN on a slab", "program": "dft"}, "notes": ["The cut breaks 12.5 Th–O (2.34 to 2.44 Å), 6.3 Na–O (2.83 Å) and 3.1 P–O (1.55 Å) bonds per nm², for the two new faces together.", "The slab is bare and stoichiometric. A learned potential (PET-OMat) chose its cut and starting positions, from which r²SCAN relaxed it, with its middle held.", "The values leave out spin–orbit coupling.", "The remaining notes are on the crystal's structure and ground state.", "The gap in r²SCAN is typically 20 to 30% too narrow, by our tests."], "caution": "Some of these results are doubtful; see the notes after them.", "structure": {"cell": {"a": 6.491, "b": 8.691, "c": 8.882, "alpha": 109.42, "beta": 93.3, "gamma": 103.71}, "sites": [["Na", "2i", 0.0972, 0.3209, 0.4363], ["Na", "2i", 0.1346, 0.5041, 0.8645], ["Na", "2i", 0.1931, 0.9085, 0.957], ["Th", "2i", 0.4255, 0.1655, 0.7114], ["P", "2i", 0.0943, 0.8837, 0.2953], ["P", "2i", 0.3546, 0.3623, 0.1294], ["P", "2i", 0.4022, 0.7213, 0.638], ["O", "2i", 0.0029, -0.0039, 0.7587], ["O", "2i", 0.093, 0.2382, 0.6659], ["O", "2i", 0.1228, 0.3583, 0.1066], ["O", "2i", 0.2008, 0.5986, 0.6473], ["O", "2i", 0.2081, 0.7801, 0.1656], ["O", "2i", 0.2723, 0.973, 0.4442], ["O", "2i", 0.3895, 0.3196, 0.2922], ["O", "2i", 0.4133, 0.2207, 0.9968], ["O", "2i", 0.413, 0.903, 0.7455], ["O", "2i", 0.4403, 0.7022, 0.4669], ["O", "2i", 0.4873, 0.4662, 0.8386]], "relaxed_in": "r²SCAN", "starting_structure": "a calculated one from the Materials Project", "slab": {"atoms": 72, "thickness_A": 14.2, "surface_cell": {"a": 6.49, "b": 10.15, "gamma": 75.3}}}, "values": {"surface_energy_J_per_m2": null, "ionisation_energy_eV": null, "electron_affinity_eV": null}, "ground_state": {"method": "r²SCAN", "program": "dft", "energy_above_hull_meV_per_atom": 0, "magnetic_order": "none"}, "notes_on_the_results": {"notes": ["More than 3.5 Å below the face, neighbouring atoms move 0.7 Å against each other as the slab relaxes, so it may no longer be a piece of this crystal. So its figures are unreliable, and none is given as a value."], "on_the_method": {"known_error": "None applies, since it gives no value."}}, "run_times": {"this_property": ["The learned potential PET-OMat, first guess at the structure, which DFT may not use (36 atoms): 12 s on 4 vCPUs (Intel Xeon).", "The learned potential PET-OMat, screening and relaxations of candidate slabs, 4 runs: from 3.9 min (at most 128 atoms, 1 face) to 15 min (at most 128 atoms, 12 faces) on 16 vCPUs, summing to 35 min.", "r²SCAN relaxation in a fixed cell, 5 runs (6 k-points, cell with vacuum): from 41 s (72 atoms, 9 steps) to 2.2 min (108 atoms, 8 steps) on 16 vCPUs, summing to 5.8 min.", "r²SCAN single point, 10 runs: from 11 s (36 atoms, 32 k-points) to 48 s (108 atoms, 12 k-points, cell with vacuum) on 16 vCPUs, summing to 3.9 min.", "r²SCAN single point with band energies, 3 runs: from 11 s (36 atoms, 24 k-points, bands at 1 k-point) to 89 s (108 atoms, 12 k-points, bands at 20 k-points, cell with vacuum) on 16 vCPUs (AMD EPYC), summing to 3.0 min.", "r²SCAN single point with band energies (36 atoms, 12 k-points, bands at 1 k-point): 12 s on 4 vCPUs (AMD EPYC).", "HSE06 single point with band energies (36 atoms, 12 k-points, bands at 4 k-points): 24 s on 16 vCPUs (AMD EPYC).", "HSE06 single point, 2 runs (72 atoms, 4 k-points, cell with vacuum): 63 to 80 s each on 16 vCPUs (AMD EPYC).", "Together these used 14 vCPU-hours.", "These runs were for 3 cuts of its faces together."]}}